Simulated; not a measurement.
{"formula": "BaTm2CuO5", "space_group": "Pnma", "property": "magnetic ground state among collinear orders", "method": {"name": "r²SCAN", "program": "our DFT code", "known_error": "On insulators without a U in our tests, it told rightly whether a magnet has a net moment or is an antiferromagnet in 124 of 135, missed measured ordered moments by 0.4 μB on average, and gave an order to 9 of 22 that really have none. Its competing phases and elements may have used any of our builds. Put on one zero, their energies agreed within 0.13 meV per atom in nine of ten, but about one magnetic run in fifty ended in another state."}, "notes": ["The moments are spins alone, and a site's is that within a sphere whose radius is about 0.4 of its atom's shortest bond.", "A label such as O2 counts that element's sites, in the structure's order.", "Tm is calculated as trivalent, with its 4f electrons held in the core, so their moment and levels are left out. Its PAW file is pslibrary's, regenerated with an added f projector that was set by agreement with VASP.", "Tm's empty 4f level may really lie below the conduction band, and narrow the gap."], "caution": "Some of these results are doubtful; see the notes after them.", "values": {"magnetic_order_without_4f_moments": "antiferromagnetic", "kind_of_order_is_decided_in_this_method": true, "net_moment_without_4f_moments_μB_per_formula_unit": 0.0, "site_moments_without_4f_moments_μB": {"Cu": [0.63, -0.63], "O2": [0.08, -0.08], "O3": [0.09, -0.09]}, "list_of_orders": [{"order": "the ground state's order (spins opposed in half of the Cu–Cu pairs at 4.98 Å, half at 5.65 Å, none at 6.02 Å and all at 7.04 Å)", "energy_meV_per_magnetic_atom": -11.0}, {"order": "spins opposed in half of the Cu–Cu pairs at 4.98 Å, half at 5.65 Å, none at 6.02 Å and none at 7.04 Å", "energy_meV_per_magnetic_atom": -11.0}, {"order": "spins opposed in none of the Cu–Cu pairs at 4.98 Å, all at 5.65 Å, all at 6.02 Å and none at 7.04 Å", "energy_meV_per_magnetic_atom": -8.2}, {"order": "spins opposed in half of the Cu–Cu pairs at 4.98 Å, half at 5.65 Å, half at 6.02 Å and all at 7.04 Å", "energy_meV_per_magnetic_atom": -7.6}, {"order": "spins opposed in all of the Cu–Cu pairs at 4.98 Å, none at 5.65 Å, all at 6.02 Å and none at 7.04 Å", "energy_meV_per_magnetic_atom": -6.4}, {"order": "parallel spins", "energy_meV_per_magnetic_atom": 0}]}, "structure": {"cell": {"a": 12.007, "b": 5.594, "c": 7.043}, "sites": [["Ba", "4c", 0.0955, 0.25, 0.0704], ["Tm", "4c", 0.2122, 0.25, 0.6162], ["Tm", "4c", 0.4259, 0.25, 0.898], ["Cu", "4c", 0.3393, 0.25, 0.2844], ["O", "4c", 0.3984, 0.25, 0.5855], ["O", "8d", 0.0677, 0.5046, 0.6624], ["O", "8d", 0.2276, 0.0029, 0.3585]], "relaxed_in": "r²SCAN", "starting_structure": "a calculated one from the Materials Project"}, "ground_state": {"method": "r²SCAN", "program": "our DFT code", "energy_above_hull_meV_per_atom": 0}, "notes_on_the_results": {"notes": ["By their coarse meshes of k-points, the list's energies can be several meV off.", "Spins are opposed in half of the Cu–Cu pairs at 4.98 Å and in all at 5.59 Å. The spins form alternating (011) layers, 4.4 Å apart.", "This is the lowest state found from 14 collinear starts. The list's distances and energies, per Cu, are from rougher runs with fewer k-points, on the structure relaxed from parallel spins. With the full k-points, and relaxed only where that promised a gain, this state lies 11.0 meV per Cu below parallel spins. Relaxing this order promised next to no gain, so its structure is the one to which the parallel start relaxed. The list leaves out further states, from −7.6 up.", "Without a U, the gap in r²SCAN of a compound with moments on an open d shell can be several times too narrow."]}}